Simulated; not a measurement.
{"formula": "Ti2ZnGa", "space_group": "Fm-3m", "property": "relaxed structure and formation energy", "method": {"name": "r²SCAN", "program": "dft", "known_error": "On alloys and other crystals with few anions or none in our tests, it missed measured formation enthalpies by 0.05 eV per atom and volumes by 1.5% on average. Its competing phases and elements may have used any of our builds. Put on one zero, their energies agreed within 0.13 meV per atom in nine of ten, but about one magnetic run in fifty ended in another state."}, "notes": ["A learned potential took the relaxation's first steps, and DFT finished it. No distortion of lower symmetry was looked for, except any that an order of spins or orbitals brings, so the crystal may be unstable against one.", "The hull is built from a list of measured and predicted phases of these elements, in the same method. Most of those were relaxed by a learned potential and then loosely by DFT, which in a few left the potential's cell as it was.", "In our tests the cohesive energies of 22 transition metals missed by 0.4 eV per atom on average, and a compound carries its elements' errors in proportion.", "The states at the Fermi level are averaged over about 0.1 eV.", "The formation energy is relative to ω-Ti (lower in r²SCAN than its usual form), hcp Zn and α-Ga."], "caution": "Some of these results are doubtful; see the notes after them.", "values": {"formation_energy_eV_per_atom": -0.339, "energy_above_hull_meV_per_atom": 90, "cohesive_energy_eV_per_atom": 3.76, "band_gap_eV": 0.0, "states_at_fermi_level_per_eV_per_atom": 0.6, "unenhanced_sommerfeld_coefficient_mJ_per_K2_per_mol_of_atoms": 1.41, "density_g_per_cm3": 6.22, "volume_Å3_per_atom": 15.4, "magnetic_order": "ferromagnetic", "kind_of_order_is_decided_in_this_method": false, "net_moment_μB_per_formula_unit": 0.84, "dimensions_of_bonding": 3, "is_polar": false, "nearest_neighbours_Å": {"Ti–Ga": 2.71, "Ti–Zn": 2.71}, "neighbours": {"Ti": "4 Ga at 2.71 Å, 4 Zn at 2.71 Å and 6 Ti at 3.13 Å", "Zn": "8 Ti at 2.71 Å and 6 Ga at 3.13 Å", "Ga": "8 Ti at 2.71 Å and 6 Zn at 3.13 Å"}, "lowest_mixture_of_other_formulas": [{"formula": "Ti5Ga3", "space_group": "I4/mcm", "share_of_atoms": 0.6, "formation_energy_eV_per_atom": -0.507, "structure_is_from": "the Materials Project"}, {"formula": "TiZn2", "space_group": "P6_3/mmc", "share_of_atoms": 0.3, "formation_energy_eV_per_atom": -0.29, "structure_is_from": "the Materials Project"}, {"formula": "TiZn2Ga", "space_group": "P4/mmm", "share_of_atoms": 0.1, "formation_energy_eV_per_atom": -0.374, "structure_is_by_analogy": true}], "energy_above_that_mixture_meV_per_atom": 90}, "structure": {"cell": {"a": 6.27}, "sites": [["Ti", "8c", 0.25, 0.25, 0.25], ["Zn", "4a", 0, 0, 0], ["Ga", "4b", 0.5, 0.5, 0.5]], "relaxed_in": "r²SCAN", "before_relaxation": {"source": "a calculated one from the Alexandria database", "space_group": "Fm-3m", "cell": {"a": 6.307}, "sites": [["Ti", "8c", 0.25, 0.25, 0.25], ["Zn", "4a", 0, 0, 0], ["Ga", "4b", 0.5, 0.5, 0.5]]}}, "notes_on_the_results": {"notes": ["Another structure of this formula, one from OQMD in space group P4/mmm, lies 78 meV per atom below the crystal. That structure has a formation energy of −0.418 eV per atom and 15.5 Å³ per atom, and is listed with 4 atoms in its primitive cell. On its own mesh of k-points, that structure's gap is zero in r²SCAN.", "The magnetic order is undecided, since the lowest states are too close to rank with confidence. DFT often gives a metal weak moments that the real one lacks, so this one's may not be real."]}, "run_times": {"relaxation_and_ground_state": ["The learned potential PET-MAD, first guess at the structure, which DFT may not use (4 atoms): 9 s on 4 vCPUs (AMD EPYC).", "r²SCAN single point, 7 runs: from 5 s (4 atoms, 8×8×8 k-mesh, light settings) to 16 s (8 atoms, 256 k-points, spin-polarised, light settings) on 4 vCPUs (Intel Xeon), summing to 73 s.", "r²SCAN single point (8 atoms, 1,728 k-points, spin-polarised): 17 s on 16 vCPUs (Intel Xeon).", "r²SCAN relaxation, 2 runs (4 atoms): 13 s (9×9×9 k-mesh, spin-polarised, 4 steps) and 16 s (3,456 k-points, 5 steps) on 4 vCPUs (Intel Xeon).", "r²SCAN relaxation, 3 runs (spin-polarised, 4 steps): from 5 s (4 atoms, 15×15×15 k-mesh) to 28 s (8 atoms, 1,728 k-points) on 16 vCPUs, summing to 38 s.", "r²SCAN single point (4 atoms, 8×8×8 k-mesh, spin-polarised, light settings): 27 s on 4 vCPUs (Intel Xeon).", "r²SCAN single point with band energies (4 atoms, 3,456 k-points, bands at 132 k-points, spin-polarised): 28 s on 4 vCPUs (Intel Xeon).", "Together these used 26 vCPU-minutes."]}}